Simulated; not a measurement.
{"formula": "MnRh12Ir3", "space_group": "P4/mmm", "property": "orbital make-up of the electronic states", "method": {"name": "r²SCAN, with Löwdin's projections of the states", "program": "our DFT code", "known_error": "In our tests on 61 crystals, our DFT code and VASP agreed within 0.05 eV on a centre and 1 point on a share nine times in ten, but another choice of orbitals often changes a share by 10 to 60% of itself, and typically moves a centre by 0.1 eV, or by 0.3 for an early metal's d and 0.7 for a metal's p."}, "notes": ["Our DFT code projects the states on free atoms' orbitals, made orthogonal by Löwdin's method, and our own script averages over energy, so counts and shares are approximate.", "A shell's centre is the mean energy of the middle 80% of its filled states, over all its element's atoms, and its marks are the means around their 10% and 90% points. Its count includes its share of the bonds, so a formally empty shell has one too.", "Energies are from the Fermi level, and states are counted down to −12 eV. A shell may have gaps between its marks, so its centre is a mean and needn't be a level. Weight in a distant band can pull a mark far out, and the centre too.", "Densities of states are of both spins, and are converged to about 5%, except beside narrow peaks and in dips. Those at the Fermi level are averaged over about 0.1 eV, so beside a steep edge they take in its tail.", "The rest of the states lies in shells that aren't named, such as most elements' outer s, or in no orbital, as between the atoms. Most metals' empty p shells aren't projected on, so their neighbours' counts and shares take in part of that weight.", "These states are calculated without spin–orbit coupling, which would split Ir 5d.", "The remaining notes are on the crystal's structure and ground state.", "r²SCAN can give a metal moments that are too large, or that the real one lacks, and can choose the wrong order."], "values": {"filled_shells": {"Mn 3d": {"electrons_per_atom": 5.5, "centre_eV": -2.92, "lower_mark_eV": -4.9, "upper_mark_eV": -0.9}, "Rh 4d": {"electrons_per_atom": 8.2, "centre_eV": -3.17, "lower_mark_eV": -5.7, "upper_mark_eV": -0.8}, "Ir 5d": {"electrons_per_atom": 7.8, "centre_eV": -3.59, "lower_mark_eV": -6.0, "upper_mark_eV": -0.7}}, "states_at_the_fermi_level_per_eV_per_atom": 1.07, "mean_states_per_eV_per_atom_in_ranges_from_the_fermi_level": {"−1.5 to 0 eV": 1.2, "−0.3 to 0 eV": 1.05, "0 to 0.3 eV": 1.22, "0 to 1.5 eV": 0.99}, "shares_at_the_fermi_level_percent": {"Rh 4d": 73, "Ir 5d": 19, "Mn 3d": 3, "the rest": 5}, "states_at_the_fermi_level_per_eV_per_atom_of_its_element": {"Mn 3d": 0.55, "Rh 4d": 1.04, "Ir 5d": 1.06}}, "structure": {"cell": {"a": 3.807, "c": 15.255}, "sites": [["Mn", "1a", 0, 0, 0], ["Rh", "1c", 0.5, 0.5, 0], ["Rh", "1d", 0.5, 0.5, 0.5], ["Rh", "2h", 0.5, 0.5, 0.2504], ["Rh", "4i", 0, 0.5, 0.1263], ["Rh", "4i", 0, 0.5, 0.3748], ["Ir", "1b", 0, 0, 0.5], ["Ir", "2g", 0, 0, 0.25]], "relaxed_in": "r²SCAN", "starting_structure": "a calculated one from the Alexandria database"}, "ground_state": {"method": "r²SCAN", "program": "our DFT code", "energy_above_hull_meV_per_atom": 15, "magnetic_order": "antiferromagnetic"}, "notes_on_the_results": {"notes": ["Within 1.5 eV of the Fermi level the density of states, per eV and atom and averaged over about 0.1 eV, is highest (1.57) at +0.50 eV. Within 1.5 eV of the Fermi level it is lowest (0.24) at the upper end of that range."]}, "run_times": {"this_property": ["Our DFT code, r²SCAN single point with density of states (32 atoms, 243 k-points, 867-point k-mesh for the density of states, spin-polarised): 7.3 min on 16 vCPUs (Intel Xeon)."]}}